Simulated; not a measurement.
{"formula": "Ti2Mo2C3", "space_group": "C2/m", "property": "Bader charges", "method": {"name": "r²SCAN, with Bader's analysis of the density", "program": "our DFT code", "known_error": "In our tests on over 100 crystals, our DFT code's and VASP's mean charges of an element differed by 0.01 e in the median, and by about 0.3 e at most, in perchlorates, where our DFT code's match a calculation with all the electrons."}, "notes": ["Sites are numbered by element in the order of the structure's list, and are given only where an element's atoms differ by 0.05 e or more.", "A Bader charge is not an oxidation state: in a salt it's usually smaller, and in an alloy it also counts how the atoms share the space.", "Our own script averages the atoms' charges, and gives any maximum of the density on a bond between two like atoms of a non-metal or metalloid to those atoms.", "Electrons between the atoms, as in an electride, count as an atom's unless the density has a maximum there."], "structure": {"cell": {"a": 10.071, "b": 3.045, "c": 5.271, "beta": 101.48}, "sites": [["Ti", "4i", 0.3749, 0, 0.1232], ["Mo", "4i", 0.1329, 0, 0.363], ["C", "2a", 0, 0, 0], ["C", "4i", 0.2501, 0, 0.7542]], "relaxed_in": "r²SCAN", "starting_structure": "a calculated one, made by putting other elements into a structure from the Materials Project or the Crystallography Open Database and relaxing it with the learned potential PET-OMat"}, "values": {"mean_charges_e": {"Ti": 1.65, "Mo": 0.9, "C": -1.7}, "charges_of_unlike_sites_e": {"C1": -1.79, "C2": -1.66}, "mean_basin_volumes_Å3": {"Ti": 8.5, "Mo": 14.7, "C": 10.9}}, "ground_state": {"method": "r²SCAN", "program": "our DFT code", "energy_above_hull_meV_per_atom": 35, "magnetic_order": "none"}, "run_times": {"this_property": ["Our DFT code, r²SCAN single point with Bader charges (7 atoms, 1,024 k-points): 22 s on 4 vCPUs (AMD EPYC)."]}}